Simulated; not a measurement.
{"formula": "In2SnO5", "space_group": "Cmcm", "property": "point defect", "of": {"defect": "F on O's site", "site": ["O", "8f", 0, 0.0503, 0.1158]}, "method": {"name": "r²SCAN supercell at one k-point, searched from several starting structures in PBEsol, corrected for its size, and set against HSE06's band edges", "program": "VASP 6.6.1, with our DFT code for the band edges and the permittivity, and pydefect 0.10.1 for the correction"}, "notes": ["The remaining notes are on the crystal's structure and ground state.", "The gap of an oxide of Zn, Cd, In or tetravalent Sn in r²SCAN is often half the real one."], "caution": "Some of these results are doubtful; see the notes after them.", "structure": {"cell": {"a": 4.019, "b": 10.726, "c": 10.5}, "sites": [["Sn", "4c", 0, 0.182, 0.25], ["In", "8f", 0, 0.1379, 0.5668], ["O", "4c", 0, 0.7451, 0.25], ["O", "8f", 0, 0.0503, 0.1158], ["O", "8f", 0, 0.2995, 0.0866]], "relaxed_in": "r²SCAN", "starting_structure": "a guess, made by putting other elements into a known structure and scaling its cell"}, "values": {"host_band_gap_eV": 2.92, "stable_charges": [1, 0], "transition_levels": [{"charges": "+1/0", "above_valence_band_eV": 2.89, "below_conduction_band_eV": 0.03, "kind": "shallow donor"}], "formation_energy_with_fermi_level_at_valence_band_top_eV": {"+1": -2.81, "0": 0.08}, "formation_energy_with_fermi_level_in_mid_gap_eV": -1.35, "growth_for_these_energies": {"favours_the_defect": "most", "chemical_potentials_from_elements_at_0_K_eV": {"F": -3.69, "O": -2.8}, "in_equilibrium_with": ["the phases into which the crystal would decompose, in its place", "elemental Sn", "solid In₂O₃ from the Materials Project", "solid SnO₂ from the Materials Project", "solid InOF from the Materials Project"]}}, "ground_state": {"method": "r²SCAN", "program": "our DFT code", "energy_above_hull_meV_per_atom": 58, "magnetic_order": "none"}, "notes_on_the_results": {"notes": ["Charges from +1 to −1 were calculated, in a supercell of 80 atoms whose images lie 10.5 Å apart. There, at one mean-value k-point, away from Γ, VASP relaxed 13 defect structures with PBEsol, and then, with r²SCAN, the best at each charge that the defect held. A relaxation stops, often at its first step in the second functional, once it is predicted to gain under 4 meV more in the first or 8 meV in the second, and that gain is counted. One that runs out of steps may have up to 50 meV left. The size correction (after Kumagai and Oba) uses a static permittivity of 8.4 to 12.8 by axis. Of three sites it is on the one that is lowest at a charge of +1, by 0.29 and 0.42 eV in PBEsol. Its other charges were started only there, and on another site its levels may differ.", "Aligned by the mean electrostatic potential, HSE06's valence-band top lies 0.70 eV below r²SCAN's, and its conduction-band bottom 0.23 eV above r²SCAN's, whose gap is 2.00 eV with the supercell's settings. These values leave out spin–orbit coupling, which hardly changes the ground state's gap. Unless it is said below, a deep level stays put while those edges move, so its depth changes by that edge's shift.", "The level (+1/0) is shallow: no deeper state of its electron was found by a search that began in PBEsol, and a hydrogen-like model with a calculated band mass of 0.24 free-electron masses binds it by roughly 0.031 eV.", "At a charge of +1, it has 1 Sn at 2.14 Å and 2 In at 2.20 to 2.33 Å, where O had 1 Sn at 1.99 Å and 2 In at 2.08 to 2.14 Å.", "These energies put the crystal 58 meV per atom above its competing phases of other formulas, so it is taken as level with them, which narrows the chemical potentials' range or fixes them.", "At a charge of −1 the extra electrons spread widely from each of the search's usual starting structures that settled in PBEsol, whose conduction band lies too low. So four distorted starting structures were relaxed again at a k-point where that band lies 1.27 eV higher. The lowest structure that kept those electrons localised was relaxed in r²SCAN at the usual k-point, but gave no such state there. A DX centre isn't ruled out.", "F₂ and O₂ are taken as no richer than at 1000 K and 1 bar, and all else is at 0 K. With the Fermi level less than 2.81 eV above the valence-band top its energy is below zero, so it would form until it had pushed the Fermi level back. No growth is in equilibrium with so unstable a crystal. Its own atoms' chemical potentials are on average 0.06 eV higher than those that are used, and one element's may be many times that, which would shift the formation energies, but not the levels.", "Only the nearest neighbours are listed, so longer bonds may be left out. HSE06 often makes so wide a gap too narrow, by a few tenths of an eV or, in the widest, by over 2 eV, so levels may lie further from one edge or both than is given, and one just inside the true gap may be missed. The edges' error also passes into the formation energies of charged states, and of those with a shallow or localised carrier."], "on_the_method": {"known_error": "Twenty donors' levels were 0.15 eV from measured ones on average, but the seven deeper than 0.1 eV were 0.4 off and the worst 1.4; formation energies were 0.5 eV off for Schottky and Frenkel pairs, nearly all in halides, and a like calculation of neutral oxygen vacancies was 0.8 eV off."}}, "run_times": {"this_property": ["Our DFT code, r²SCAN single point (16 atoms, 48 k-points): 8 s on 4 vCPUs (AMD EPYC).", "Our DFT code, HSE06 single point with band energies (16 atoms, 81 k-points, bands at 3 k-points): 2.0 min on 16 vCPUs (AMD EPYC).", "Our DFT code, r²SCAN single point with band energies (16 atoms, 96 k-points, bands at 4 k-points): 9 s on 4 vCPUs (AMD EPYC).", "Our DFT code, r²SCAN DFPT Γ-point phonons, permittivity and Born charges with their ground state (16 atoms, 80 k-points, further k-points of its own for the field's response): 72 s on 16 vCPUs (AMD EPYC).", "pydefect, finite-size charge corrections, 14 runs: 2 to 3 s each on 4 vCPUs (AMD EPYC), summing to 37 s.", "Its runs, timed or not, include those on the perfect crystal, and any on an element, but not those behind its hull of competing phases."]}}